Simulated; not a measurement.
{"formula": "Na2SrVO(PO4)2", "space_group": "Pnma", "property": "orbital make-up of the electronic states", "method": {"name": "r²SCAN+U (U = 1 eV on V), with Löwdin's projections of the states", "program": "our DFT code", "known_error": "In our tests on eleven compounds of Cr to Ni, VASP's U, which acts on other orbitals than our DFT code's, gave the d states 1 to 9 points more of the valence edge, in one made the lowest empty state another band's, and moved the d states' centre up by up to 0.4 eV and the anion's p down by up to 0.6 in the five where those were compared, while another choice of orbitals often changes a share by 10 to 60% of itself."}, "notes": ["Our DFT code projects the states on free atoms' orbitals, made orthogonal by Löwdin's method, and our own script averages over energy, so counts and shares are approximate.", "A shell's centre is the mean energy of the middle 80% of its filled states, over all its element's atoms, and its marks are the means around their 10% and 90% points. Its count includes its share of the bonds, so a formally empty shell has one too.", "What a shell has below the lowest energy that is counted, as in the 2s bands of N, O and F, is left out, so its count can be short.", "Energies are from the valence-band top, and states are counted down to −12 eV. A shell may have gaps between its marks, so its centre is a mean and needn't be a level. Weight in a distant band can pull a mark far out, and the centre too.", "The U lowers the filled states of the shell that it acts on and raises the empty ones, so these figures depend on its size.", "The shares of the highest filled and the lowest empty state are means over any states that are degenerate with them. Those within 0.3 eV can differ, since a flatter band nearby can outweigh that state.", "The rest of the states lies in shells that aren't named, such as most elements' outer s, or in no orbital, as between the atoms. Most metals' empty p shells aren't projected on, so their neighbours' counts and shares take in part of that weight.", "The empty d shell of Sr is projected on for the shares, and not for the counts.", "The d shell of Sr is wide enough to take in part of the neighbours' states, so its weight in the filled states can be too high.", "The remaining notes are on the crystal's structure and ground state.", "r²SCAN+U can choose the wrong magnetic order, or give one to a crystal that really has none.", "A U can give moments to a compound with one d electron that really has none, as it does the metal SrVO₃, and VO₂, whose ions really pair."], "caution": "The crystal's structure or ground state is in some doubt; see the notes after the results.", "values": {"filled_shells": {"V 3d": {"electrons_per_atom": 3.0, "centre_eV": -3.07, "lower_mark_eV": -6.2, "upper_mark_eV": -0.1}, "P 3p": {"electrons_per_atom": 1.0, "centre_eV": -5.8, "lower_mark_eV": -6.7, "upper_mark_eV": -3.6}, "O 2p": {"electrons_per_atom": 5.0, "centre_eV": -3.51, "lower_mark_eV": -6.6, "upper_mark_eV": -1.5}}, "shares_within_0.3_eV_of_the_valence_band_top_percent": {"V 3d": 69, "O 2p": 28, "P 3p": 1, "the rest": 2}, "shares_within_0.3_eV_of_the_conduction_band_bottom_percent": {"V 3d": 71, "O 2p": 25, "Sr 4d": 1, "the rest": 3}, "shares_of_the_highest_filled_state_percent": {"V 3d": 67, "O 2p": 31, "P 3p": 1, "the rest": 2}, "shares_of_the_lowest_empty_state_percent": {"V 3d": 71, "O 2p": 24, "P 3p": 1, "the rest": 4}, "other_spins_edge_below_the_valence_band_top_eV": 1.05, "other_spins_edge_above_the_conduction_band_bottom_eV": 0.77, "top_and_bottom_have_opposite_spins": false}, "structure": {"cell": {"a": 10.631, "b": 6.619, "c": 10.264}, "sites": [["Na", "8d", 0.2169, 0, 0.1358], ["Sr", "4c", 0.0571, 0.25, 0.4026], ["V", "4c", 0.0281, 0.25, 0.8109], ["P", "4c", 0.315, 0.25, 0.9165], ["P", "4c", 0.413, 0.25, 0.3688], ["O", "4c", 0.1033, 0.25, 0.6742], ["O", "4c", 0.1703, 0.25, 0.9324], ["O", "4c", 0.2844, 0.25, 0.3007], ["O", "4c", 0.3521, 0.25, 0.7713], ["O", "4c", 0.4014, 0.25, 0.5176], ["O", "8d", 0.0076, 0.564, 0.8203], ["O", "8d", 0.1319, 0.5657, 0.4867]], "relaxed_in": "r²SCAN+U (U = 1 eV on V)", "starting_structure": "a calculated one from the Materials Project"}, "ground_state": {"method": "r²SCAN+U", "program": "our DFT code", "energy_above_hull_meV_per_atom": 0, "magnetic_order": "ferromagnetic", "kind_of_order_is_decided_in_this_method": false}, "notes_on_the_results": {"notes": ["The remaining notes are on the crystal's structure and ground state.", "The magnetic order is undecided, since the lowest states are too close to rank with confidence.", "The electrons with a U may settle in several states, and this is the lowest that a search found in this cell."]}, "run_times": {"this_property": ["Our DFT code, r²SCAN+U single point with density of states, 2 runs (60 atoms, 36 k-points, 324-point k-mesh for the density of states, spin-polarised): 5.5 to 5.7 min each on 16 vCPUs (AMD EPYC).", "Of these, the runs added for the analysis of the shells (methods run: r²SCAN+U) used 91 vCPU-minutes.", "Of these, the runs added for the analysis of the band edges (methods run: r²SCAN+U) used 88 vCPU-minutes.", "A calculation may also rest on runs that weren't added for it."]}}